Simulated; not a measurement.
{"formula": "BiVO4", "space_group": "I4_1/a", "property": "point defect", "of": {"defect": "Pb on Bi's site"}, "method": {"name": "DD-RSH-CAM supercell at one k-point, with the atoms held where r²SCAN left them after a search in PBEsol, and corrected for its size", "program": "VASP 6.6.1, with our DFT code for the band gap and the permittivities, and pydefect 0.10.1 for the correction", "known_error": "Four deep acceptors' levels were 0.4 to 1.2 eV deeper than measured."}, "notes": ["Charges from +1 to −1 were calculated, in a supercell of 60 atoms whose images lie 10.0 Å apart. There, at one mean-value k-point, away from Γ, VASP relaxed seven defect structures with PBEsol, and then, with r²SCAN, the best at each charge that the defect held. A relaxation stops, often at its first step in the second functional, once it is predicted to gain under 4 meV more in the first or 8 meV in the second, and that gain is counted. One that runs out of steps may have up to 50 meV left. The size correction (after Kumagai and Oba) uses a static permittivity of 67 to 90 by axis.", "Spin–orbit coupling is left out, and could move a level in the 6p shell of Pb by half an eV or more, though hardly one in its 6s shell.", "Only the nearest neighbours are listed, so longer bonds may be left out.", "The remaining notes are on the crystal's structure and ground state.", "With spin–orbit coupling a gap in r²SCAN is usually too narrow, so it needn't be nearer the real one than the gap without."], "caution": "Some of these results are doubtful; see the notes after them.", "structure": {"origin_choice": 2, "cell": {"a": 5.121, "c": 11.621}, "sites": [["Bi", "4a", 0, 0.25, 0.125], ["V", "4b", 0, 0.25, 0.625], ["O", "16f", 0.1391, 0.0011, 0.7037]], "relaxed_in": "r²SCAN", "starting_structure": "a calculated one from the Materials Project"}, "values": {"host_band_gap_eV": 3.9, "stable_charges": [1, -1], "transition_levels": [{"charges": "+1/-1", "above_valence_band_eV": 1.05, "below_conduction_band_eV": 2.85}]}, "ground_state": {"method": "r²SCAN", "program": "our DFT code", "energy_above_hull_meV_per_atom": 0, "magnetic_order": "none"}, "notes_on_the_results": {"notes": ["VASP then ran DD-RSH-CAM on three of the defect's structures and on the perfect cell, with the atoms held. Those are the states that were stable in r²SCAN or might become so, and the hybrid hasn't tested any other charge. The valence-band top is the perfect cell's highest level, moved by r²SCAN's step from its k-point to the true top, and the gap of 3.9 eV is DD-RSH-CAM's by our DFT code. These values leave out spin–orbit coupling, which narrows the ground state's gap by 0.14 eV. DD-RSH-CAM's share of exact exchange falls from 100% at short range to 16% at long range, which is the inverse of the crystal's electronic permittivity, and is half way between at 0.4 Å. Where a band edge is made of d levels whose shell isn't full, DD-RSH-CAM's gap can be far too wide: by 1 to 3 eV in the monoxides from MnO to NiO (Liu et al., 2020, J. Phys.: Condens. Matter 32, 015502). In our tests it is 0.7 eV too wide in TiO₂, whose shell is empty, and in LiCoO₂, whose cobalt has no moment, it is 6.5 eV where HSE06 gives 4.2.", "As the Fermi level rises through the gap, the defect's charge goes from +1 to −1. (+1/−1) lies 1.05 eV above the valence-band top and 2.85 eV below the conduction-band bottom. It takes more than one electron at once (negative U), and there the charge 0 lies 0.19 eV higher.", "Counting from the valence-band top, the study from r²SCAN's energies, in HSE06's gap of 3.3 eV, has (+1/−1) at 0.92 eV. That puts (+1/−1) 2.37 eV below HSE06's conduction-band bottom.", "At a charge of −1, it has 8 O at 2.55 Å, where Bi had 8 O at 2.43 to 2.47 Å. At a charge of +1, it has 8 O at 2.31 to 2.42 Å, where Bi had 8 O at 2.43 to 2.47 Å.", "At a charge of +1, DD-RSH-CAM leaves a force of 0.7 eV/Å, net of any in the perfect cell, on an atom, so that state might gain up to some tenths of an eV by relaxing.", "The remaining notes are on the crystal's structure and ground state.", "The crystal's relaxation began in space group C2/c with 12 atoms in the primitive cell, and ended within 0.03 Å of the higher symmetry of space group I4_1/a.", "Without spin–orbit coupling, a wide gap in r²SCAN of an oxide of Bi is typically within about 10% of the measured edge of absorption."]}, "run_times": {"this_property": ["Our DFT code, r²SCAN DFPT permittivity and Born charges with their ground state (12 atoms, 96 k-points, further k-points of its own for the field's response): 16 s on 16 vCPUs (AMD EPYC).", "Our DFT code, RPA@r²SCAN dielectric matrix at one q-point with its ground state (12 atoms, 6 k-points, 636 empty bands, 150 eV screening cutoff): 9 s on 16 vCPUs (AMD EPYC).", "Our DFT code, DD-RSH-CAM single point (12 atoms, 75 k-points): 45 s on 16 vCPUs (AMD EPYC).", "Our DFT code, DD-RSH-CAM's screened stand-in single point with band energies (12 atoms, 75 k-points, bands at 7 k-points): 94 s on 16 vCPUs (AMD EPYC).", "Our DFT code, r²SCAN single point, 2 runs (12 atoms): 6 s (75 k-points) and 16 s (256 k-points) on 4 vCPUs (AMD EPYC).", "Our DFT code, r²SCAN single point with band energies (12 atoms, 75 k-points, bands at 125 k-points): 9 s on 16 vCPUs (AMD EPYC).", "Our DFT code, r²SCAN single point with band energies (12 atoms, 128 k-points, bands at 4 k-points): 12 s on 4 vCPUs (AMD EPYC).", "Our DFT code, HSE06 single point with band energies (12 atoms, 75 k-points, bands at 7 k-points): 92 s on 16 vCPUs (AMD EPYC).", "Our DFT code, r²SCAN DFPT Γ-point phonons, permittivity and Born charges with their ground state (12 atoms, 96 k-points, further k-points of its own for the field's response): 28 s on 16 vCPUs (AMD EPYC).", "Our DFT code, r²SCAN DFPT Γ-point phonons with their ground state (12 atoms, 384 k-points): 54 s on 16 vCPUs (AMD EPYC).", "pydefect, finite-size charge corrections, 8 runs: 2 to 3 s each on 4 vCPUs (AMD EPYC), summing to 20 s.", "Its runs, timed or not, include those on the perfect crystal, and the semilocal search for the defect's structures."]}}